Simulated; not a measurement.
{"formula": "TiNb12In3", "space_group": "Pmmm", "property": "electric field gradients and quadrupole couplings", "method": {"name": "r²SCAN", "program": "dft", "known_error": "In our tests on 74 crystals, 83 quadrupole couplings of various elements lay typically 10% from the measured ones, and within 25% four times in five, though small ones can be far off."}, "notes": ["Spin–orbit coupling is left out, which can move the gradients at and beside In. In our tests it moved some heavy elements' by next to nothing, and Bi's in Bi₂Se₃ by over half."], "caution": "Some of these results are doubtful; see the notes after them.", "values": {"sites": null}, "structure": {"cell": {"a": 5.273, "b": 5.306, "c": 10.585}, "sites": [["Ti", "1a", 0, 0, 0], ["Nb", "2k", 0.2409, 0.5, 0], ["Nb", "2l", 0.249, 0.5, 0.5], ["Nb", "2s", 0.5, 0, 0.1213], ["Nb", "2s", 0.5, 0, 0.3748], ["Nb", "4u", 0, 0.2426, 0.2455], ["In", "1c", 0, 0, 0.5], ["In", "2t", 0.5, 0.5, 0.2496]], "relaxed_in": "r²SCAN", "starting_structure": "a calculated one from the Alexandria database"}, "ground_state": {"method": "r²SCAN", "program": "dft", "energy_above_hull_meV_per_atom": 18, "magnetic_order": "none"}, "notes_on_the_results": {"notes": ["The gradients are for atoms at rest. Vzz is the tensor's principal value of largest size, in 10²¹ V/m², and η its asymmetry. C_Q is the size of eQVzz/h, for ¹¹⁵In, which has spin 9/2 and Q = +772 mb (Stone, IAEA, INDC(NDS)-0833, 2021). A site's number counts its element's sites in the structure's order. None is given as a value, since a gradient at In didn't settle.", "At In1, Vzz = −0.76 along a and η = 0.37, so ¹¹⁵In has C_Q = 14.2 MHz and its highest NQR line at 2.34 MHz. A coarser mesh of k-points changes it by 6%.", "The gradient at In2 didn't settle, since its Vzz of about +0.11 changes by 0.07 on a coarser mesh of k-points.", "By Löwdin's projections, In1's p orbital along the axis of Vzz holds 0.84 electrons, and the two across it 0.84 each on average. These counts move charge from anions to cations, so they compare only between sites with like neighbours, and to about 0.03 electron. In our tests an imbalance of under 0.2 electron followed the gradient poorly.", "Vzz at other sites: Ti +0.11, Nb1 +13.9, Nb2 +9.39, Nb3 +12.9, Nb4 +7.59, Nb5 +10.2.", "At another element's site that isn't called unsure, a coarser mesh of k-points may change the gradient by up to a quarter, or by 0.04 × 10²¹ V/m² where it is small."]}, "run_times": {"this_property": ["r²SCAN single point with electric field gradients, 2 runs (16 atoms): 18 s (648 k-points) and 23 s (294 k-points) on 16 vCPUs.", "r²SCAN single point (16 atoms, 294 k-points): 23 s on 16 vCPUs (Intel Xeon).", "Together these used 17 vCPU-minutes."]}}